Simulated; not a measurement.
{"formula": "In2Ga2Al", "space_group": "P4/mbm", "property": "Bader charges", "method": {"name": "r²SCAN, with Bader's analysis of the density", "program": "our DFT code", "known_error": "In our tests on over 100 crystals, our DFT code's and VASP's mean charges of an element differed by 0.01 e in the median, and by about 0.3 e at most, in perchlorates, where our DFT code's match a calculation with all the electrons."}, "notes": ["A Bader charge is not an oxidation state: in a salt it's usually smaller, and in an alloy it also counts how the atoms share the space.", "Our own script averages the atoms' charges, and gives any maximum of the density on a bond between two like atoms of a non-metal or metalloid to those atoms.", "Electrons between the atoms, as in an electride, count as an atom's unless the density has a maximum there."], "values": {"mean_charges_e": {"In": 0.18, "Ga": -0.48, "Al": 0.59}, "mean_basin_volumes_Å3": {"In": 24.0, "Ga": 21.0, "Al": 17.6}}, "structure": {"cell": {"a": 6.967, "c": 4.434}, "sites": [["In", "4g", 0.1821, 0.6821, 0], ["Ga", "4h", 0.3687, 0.8687, 0.5], ["Al", "2b", 0, 0, 0.5]], "relaxed_in": "r²SCAN", "starting_structure": "a calculated one from the Alexandria database"}, "ground_state": {"method": "r²SCAN", "program": "our DFT code", "energy_above_hull_meV_per_atom": 131, "magnetic_order": "none"}, "run_times": {"this_property": ["Our DFT code, r²SCAN single point with Bader charges (10 atoms, 432 k-points): 30 s on 4 vCPUs (Intel Xeon)."]}}